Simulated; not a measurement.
{"title": "SiH₃Cl(g) → SiH₃* + Cl*, at the two atoms of the upper terrace's last dimer (bare Si and bare Si) on otherwise H-covered Si(001)-2×1 with rebonded SB steps", "sort": "dissociative adsorption", "process": "epitaxy on Si from the vapour, or its doping, pretreatment or contamination", "equation": "SiH₃Cl(g) → SiH₃* + Cl*", "surface": "H-covered Si(001)-2×1 with rebonded SB steps: a strip of the top layer, three dimers long, that repeats every eight surface spacings. The steps cross its dimer rows, and the lower terrace's first atoms are bonded to their edges. Each dangling bond bears H, except at the reacting site. The site is the two atoms of the upper terrace's last dimer (Si and Si), which are bare. What it costs to uncover a site isn't counted. In the equation, * marks a group on the surface.", "molecules": ["chlorosilane"], "series": [{"series": "dissociative adsorption, as the reaction changes (crystal: Si; face: (001)-2×1 with rebonded SB steps; cover of the other sites: H; at the two atoms of the upper terrace's last dimer (bare Si and bare Si))", "what_changes": "the reaction", "here": "SiH₃Cl(g) → SiH₃* + Cl*"}, {"series": "dissociative adsorption, as the site changes (reaction: SiH₃Cl(g) → SiH₃* + Cl*; crystal: Si; face: (001)-2×1 with rebonded SB steps; cover of the other sites: H)", "what_changes": "the site", "here": "at the two atoms of the upper terrace's last dimer (bare Si and bare Si)"}], "method": {"slab": "The slab has 7 atomic layers, and was built at the bulk's r²SCAN+rVV10 lattice constants. Its lowest two layers are held, as is the underside's ending of H. The top's reconstruction and cover were chosen, and weren't tested against others. For this record DFT relaxed all but the 128 held atoms of the slab's 294 (Si₂₀₄H₉₀), in a periodic cell of 15.37 by 30.75 Å at 90° (4.73 nm²) that is 27.5 Å high.", "dft": "Plane-wave PAW DFT in our DFT code, with a cutoff of 510 eV (around which the plane waves fade out), the single k-point (0.25, 0.25), Gaussian smearing of 0.02 eV and a dipole correction. Each gas is one molecule in a box, at the same cutoff. Structures were converged on r²SCAN+rVV10's own forces, to 0.03 eV/Å unless a doubt says otherwise, by our optimiser, in which a learned potential only chooses the next point. Each energy is then a single point with a search for lower electronic states, magnetic ones included. The values in HSE06-D3(BJ), rev-vdW-DF2 and RPBE are such single points on r²SCAN+rVV10's structures, and not those methods' own minima or saddles. RPBE has no dispersion term, so can put a state that dispersion binds, as it does a large adsorbed molecule, far too high.", "search": "Paths were searched with the potential PET-MAD (PET-MAD-S 1.6, learned from r²SCAN without spin), with D3(BJ) added. From 2 choices of reacting atoms it relaxed 106 poses with the bonds half made, tried to climb from 12 of them to saddles, and drove the bonds from 10 other starts, and found 10 paths, repeats included. One of the lowest paths was then tried in DFT. Each saddle has a negative curvature in DFT, and was followed down on both sides. A lower path, or another reaction altogether, may exist. Any barrier between the gas and the path's start wasn't searched for in DFT.", "clusters": "A value “on a cluster” is the slab's in HSE06-D3(BJ), plus the named method's less HSE06-D3(BJ)'s on H15ClSi10, which is cut from each structure around the reacting atoms, with H on its 12 cut bonds. A gas is its own cluster. Those runs are our DFT code's, all-electron and scalar-relativistic, with the functionals in x2c-TZVPPall with added diffuse functions, and with no counterpoise correction. CCSD(T) is on restricted Hartree–Fock orbitals, with a frozen core and frozen natural orbitals, in x2c-TZVPPall, and MP2 adds the step to x2c-QZVPPall with diffuse functions, without extrapolating. Whatever the cluster leaves out, such as most of a molecule's binding by dispersion, stays the hybrid's. As a test of the cut, the change from r²SCAN+rVV10 to HSE06-D3(BJ) in the barrier differs by 0.02 eV between cluster and slab, or 16% of that value.", "zero_point_terms": "They are harmonic, from the vibrations of 11 atoms at and around the reacting bonds, with all the others held. Each is for r²SCAN+rVV10's own states, and needn't suit a method whose value is between others."}, "known_errors": ["This sort of step missed our check against measurements. Against 3 measured activation energies of hydrides' and HCl's sticking on Si(001) and Ge(001), with zero-point terms added and the lowest of our mechanisms for each, r²SCAN+rVV10 was off by 0.33 eV on average (98% of their mean size), and too low in each. On the same structures the error was 0.26 eV (77%) in HSE06-D3(BJ), 0.21 eV (62%) in rev-vdW-DF2, 0.19 eV (57%) in RPBE. An apparent activation energy of sticking is only a rough measure of the saddle's energy from the gas.", "In 94 random steps of this kind, a second search with two to four times the tries found a path more than 0.1 eV lower, or one with no barrier, in 6, where barriers averaged 1.0 eV. Six slower ones hadn't ended, and neither search can find a mechanism that wasn't among its routes.", "On our structures, mostly of non-metals, VASP's single points repeated 133 of r²SCAN+rVV10's barriers to 0.008 eV on average (1% of their mean size), and 159 reaction energies to 0.012 eV (1%). A finer k-mesh moved such values by under 0.01 eV on average (under 1%), and by 0.17 eV at most.", "Energies are electronic ones, extrapolated to no smearing, with no zero-point, thermal or entropy terms and no spin–orbit coupling. They hold for this slab and coverage, and the slab's size wasn't varied for this case."], "reacting_bonds": {"site_and_mechanism": "SiH₃ goes to a surface Si atom and Cl to the other", "bonds_to_form": ["Si295–Si4", "Cl296–Si3"], "bonds_to_break": ["Si295–Cl296"]}, "outcome": "One saddle was found on the path.", "values": [{"quantity": "barrier", "definition": "The energy of the saddle less that of the path's start.", "eV": {"r²SCAN+rVV10": 0.14, "CCSD(T) on a cluster": 0.28, "HSE06-D3(BJ)": 0.13, "rev-vdW-DF2": 0.16, "RPBE": 0.15, "ωB97M-V on a cluster": 0.18}, "agreement": "The slab's 3 methods with dispersion span 0.03 eV, or 21% of r²SCAN+rVV10's value.", "zero_point_term_to_add_eV": {"r²SCAN+rVV10": -0.01}}, {"quantity": "saddle's energy from the gas", "definition": "The energy of the saddle less that of the reactants apart. It's negative where the saddle lies below the gas's level.", "eV": {"r²SCAN+rVV10": -0.13, "CCSD(T) on a cluster": 0.02, "HSE06-D3(BJ)": -0.28, "rev-vdW-DF2": -0.15, "RPBE": 0.24, "ωB97M-V on a cluster": -0.22}, "agreement": "The slab's 3 methods with dispersion agree on the sign, and span 0.15 eV, or 115% of r²SCAN+rVV10's value. RPBE, without dispersion, has the opposite sign to r²SCAN+rVV10.", "zero_point_term_to_add_eV": {"r²SCAN+rVV10": 0.01}}, {"quantity": "reverse barrier", "definition": "The energy of the saddle less that of the path's end.", "eV": {"r²SCAN+rVV10": 2.19, "CCSD(T) on a cluster": 2.27, "HSE06-D3(BJ)": 2.17, "rev-vdW-DF2": 2.04, "RPBE": 2.04, "ωB97M-V on a cluster": 2.21}, "agreement": "The slab's 3 methods with dispersion span 0.15 eV, or 7% of r²SCAN+rVV10's value.", "zero_point_term_to_add_eV": {"r²SCAN+rVV10": -0.01}}, {"quantity": "largest rise", "definition": "Each method's own largest rise from one state to a later one, between the reactants and the products, among the states that it calculated. In r²SCAN+rVV10 it's from the path's start to the saddle.", "eV": {"r²SCAN+rVV10": 0.14, "CCSD(T) on a cluster": 0.28, "HSE06-D3(BJ)": 0.13, "rev-vdW-DF2": 0.16, "RPBE": 0.24, "ωB97M-V on a cluster": 0.18}, "agreement": "The slab's 3 methods with dispersion span 0.03 eV, or 21% of r²SCAN+rVV10's value.", "zero_point_term_to_add_eV": {"r²SCAN+rVV10": -0.01}}, {"quantity": "adsorption energy", "definition": "The energy of the path's start less that of the reactants apart. It's negative where the gas binds, before it reacts. Only places near the reacting sites were searched.", "eV": {"r²SCAN+rVV10": -0.28, "CCSD(T) on a cluster": -0.26, "HSE06-D3(BJ)": -0.4, "rev-vdW-DF2": -0.31, "RPBE": 0.09, "ωB97M-V on a cluster": -0.4}, "agreement": "The slab's 3 methods with dispersion agree on the sign, and span 0.12 eV, or 43% of r²SCAN+rVV10's value. RPBE, without dispersion, has the opposite sign to r²SCAN+rVV10.", "zero_point_term_to_add_eV": {"r²SCAN+rVV10": 0.02}}, {"quantity": "reaction energy", "definition": "The energy of the path's end less that of the reactants apart. It's negative where the step releases energy. The product is the minimum in which this path ends, and may not be the lowest.", "eV": {"r²SCAN+rVV10": -2.33, "CCSD(T) on a cluster": -2.25, "HSE06-D3(BJ)": -2.45, "rev-vdW-DF2": -2.18, "RPBE": -1.8, "ωB97M-V on a cluster": -2.43}, "agreement": "The slab's 3 methods with dispersion agree on the sign, and span 0.27 eV, or 12% of r²SCAN+rVV10's value. RPBE, without dispersion, has the same sign as r²SCAN+rVV10.", "zero_point_term_to_add_eV": {"r²SCAN+rVV10": 0.02}}], "rate_constants": {"about": "log₁₀ of rates in s⁻¹ over one saddle at one site, by harmonic transition-state theory. Each takes its method's energies, and r²SCAN+rVV10's quantum vibrations of the atoms that the zero-point terms cover, with those under 50 cm⁻¹ raised to that. The spread is that of the methods with dispersion. It isn't the whole error, since tunnelling, other paths, anharmonic motion and the other atoms' entropy are left out. None is given where a barrier is too low for the theory, or from a molecule that the method binds by under 3kT. They haven't been checked against measurements, and aren't rates of growth or etching.", "tables": [{"of": "From the gas over the saddle. It's for a free site and an ideal gas at 1 Torr, and holds while adsorbed molecules mostly desorb again. None is given where they would mostly fill the site.", "rates": [{"celsius": 400, "log10_per_second": {"r²SCAN+rVV10": 2.3, "CCSD(T) on a cluster": 1.1, "HSE06-D3(BJ)": 3.3, "rev-vdW-DF2": 2.3, "RPBE": -0.6, "ωB97M-V on a cluster": 2.9}, "spread_in_decades": 2.2}, {"celsius": 600, "log10_per_second": {"r²SCAN+rVV10": 2.2, "CCSD(T) on a cluster": 1.3, "HSE06-D3(BJ)": 3.0, "rev-vdW-DF2": 2.3, "RPBE": 0.1, "ωB97M-V on a cluster": 2.7}, "spread_in_decades": 1.7}, {"celsius": 800, "log10_per_second": {"r²SCAN+rVV10": 2.3, "CCSD(T) on a cluster": 1.5, "HSE06-D3(BJ)": 2.9, "rev-vdW-DF2": 2.3, "RPBE": 0.5, "ωB97M-V on a cluster": 2.6}, "spread_in_decades": 1.4}, {"celsius": 1000, "log10_per_second": {"r²SCAN+rVV10": 2.3, "CCSD(T) on a cluster": 1.7, "HSE06-D3(BJ)": 2.9, "rev-vdW-DF2": 2.3, "RPBE": 0.8, "ωB97M-V on a cluster": 2.6}, "spread_in_decades": 1.2}]}, {"of": "From the path's start over the saddle. The molecule can desorb instead, so this doesn't rank gases by how readily they react.", "rates": [{"celsius": 400, "log10_per_second": {"r²SCAN+rVV10": 10.5, "CCSD(T) on a cluster": 9.4, "HSE06-D3(BJ)": 10.6, "rev-vdW-DF2": 10.4, "RPBE": null, "ωB97M-V on a cluster": 10.2}, "spread_in_decades": 1.2}, {"celsius": 600, "log10_per_second": {"r²SCAN+rVV10": 10.7, "CCSD(T) on a cluster": 9.9, "HSE06-D3(BJ)": 10.8, "rev-vdW-DF2": 10.6, "RPBE": null, "ωB97M-V on a cluster": 10.5}, "spread_in_decades": 0.9}, {"celsius": 800, "log10_per_second": {"r²SCAN+rVV10": null, "CCSD(T) on a cluster": null, "HSE06-D3(BJ)": 11.0, "rev-vdW-DF2": 10.8, "RPBE": null, "ωB97M-V on a cluster": 10.7}}, {"celsius": 1000, "log10_per_second": {"r²SCAN+rVV10": null, "CCSD(T) on a cluster": null, "HSE06-D3(BJ)": 11.0, "rev-vdW-DF2": null, "RPBE": null, "ωB97M-V on a cluster": 10.8}}]}, {"of": "Backwards from the path's end over the saddle.", "rates": [{"celsius": 400, "log10_per_second": {"r²SCAN+rVV10": -4.0, "CCSD(T) on a cluster": -4.5, "HSE06-D3(BJ)": -3.8, "rev-vdW-DF2": -2.8, "RPBE": -2.8, "ωB97M-V on a cluster": -4.1}, "spread_in_decades": 1.7}, {"celsius": 600, "log10_per_second": {"r²SCAN+rVV10": -0.2, "CCSD(T) on a cluster": -0.6, "HSE06-D3(BJ)": -0.1, "rev-vdW-DF2": 0.7, "RPBE": 0.7, "ωB97M-V on a cluster": -0.3}, "spread_in_decades": 1.3}, {"celsius": 800, "log10_per_second": {"r²SCAN+rVV10": 2.2, "CCSD(T) on a cluster": 1.8, "HSE06-D3(BJ)": 2.3, "rev-vdW-DF2": 2.9, "RPBE": 2.9, "ωB97M-V on a cluster": 2.1}, "spread_in_decades": 1.1}, {"celsius": 1000, "log10_per_second": {"r²SCAN+rVV10": 3.8, "CCSD(T) on a cluster": 3.5, "HSE06-D3(BJ)": 3.9, "rev-vdW-DF2": 4.4, "RPBE": 4.4, "ωB97M-V on a cluster": 3.7}, "spread_in_decades": 0.9}]}]}, "notes": ["HSE06-D3(BJ)'s values, and those on a cluster that build on them, are less sure, since the program warned of the path's start (dispersion reference change)."], "states": {"about": "All of these are r²SCAN+rVV10's, unless a key names another method. An atom's number is its place in the cell, and a bonded neighbour is any atom within about 1.3 times the sum of the covalent radii, which at a saddle can be a mere contact. Energies count from the surface before the step, with any arriving gas far away. An imaginary wavenumber is from DFT's curvature along a direction that the optimiser's model gave, so its size is a lower limit. Stiff vibrations are the harmonic ones above 1300 cm⁻¹, of the atoms around the reacting bonds alone. Bader's charges are left out where their basins were doubtful, and on a slab with covalent bonds between like atoms, where their signs can mislead. Löwdin's are on another scale, and are too positive by the electrons that their orbitals miss, as their mean shows. Atoms' moments are Hirshfeld's. A slab's gap and edges are those of the whole thin slab at its k-points, surface states and underside included, so they aren't the material's own. Those points omit Γ, so they can overstate even the slab's gap, and serve only to compare states. Where a molecule has no bound empty level, its LUMO is a state of its box. The dipole is the whole cell's, and is positive where its positive end is on top.", "in_order": [{"state": "the surface before the step", "is": "a minimum", "bonded_neighbours_Å": {"Si3": "Si4 2.25, Si27 2.40, Si31 2.41", "Si4": "Si3 2.25, Si32 2.42, Si28 2.43"}, "loewdin_charges_e": {"Si3": 0.1, "Si4": -0.06, "mean of all atoms": 0.04}, "moments_muB": {"cell": 0.0, "Si4": -0.17, "Si3": 0.15}, "gap_eV": {"r²SCAN+rVV10": 0.88, "HSE06-D3(BJ)": 1.2}, "band_edges_from_the_vacuum_eV": {"r²SCAN+rVV10": {"highest_filled": -4.82, "lowest_empty": -3.94}, "HSE06-D3(BJ)": {"highest_filled": -4.94, "lowest_empty": -3.75}}, "dipole_e_Å": 0.43}, {"state": "the arriving gas", "is": "a molecule of SiH₃Cl", "lengths_Å": {"Si295–Cl296": 2.05}, "stiff_vibrations_per_cm": [2246, 2255, 2256], "bonded_neighbours_Å": {"Si295": "H298 1.48, H297 1.48, H299 1.48, Cl296 2.05", "Cl296": "Si295 2.05"}, "loewdin_charges_e": {"Si295": 0.8, "Cl296": -0.26, "mean of all atoms": 0.06}, "homo_lumo_gap_eV": {"r²SCAN+rVV10": 7.31, "HSE06-D3(BJ)": 7.88}}, {"state": "the path's start", "is": "a minimum", "energy_eV": -0.28, "lengths_Å": {"Si295–Si4": 3.96, "Cl296–Si3": 3.04, "Si295–Cl296": 2.08}, "stiff_vibrations_per_cm": [2246, 2263, 2278], "bonded_neighbours_Å": {"Si3": "Si4 2.30, Si27 2.40, Si31 2.43", "Si4": "Si3 2.30, Si32 2.45, Si28 2.45", "Si295": "H297 1.47, H298 1.48, H299 1.48, Cl296 2.08", "Cl296": "Si295 2.08"}, "loewdin_charges_e": {"Si3": 0.2, "Si4": -0.16, "Si295": 0.78, "Cl296": -0.22, "mean of all atoms": 0.04}, "gap_eV": {"r²SCAN+rVV10": 0.92, "HSE06-D3(BJ)": 1.27}, "dipole_e_Å": 0.68}, {"state": "the saddle", "is": "a saddle", "energy_eV": -0.13, "lengths_Å": {"Si295–Si4": 3.06, "Cl296–Si3": 2.39, "Si295–Cl296": 2.2}, "angles_deg": {"Cl296–Si295–Si4": 81, "Si295–Cl296–Si3": 103}, "imaginary_wavenumber_per_cm": 128, "stiff_vibrations_per_cm": [2163, 2248, 2287], "bonded_neighbours_Å": {"Si3": "Si4 2.35, Si27 2.42, Si31 2.44, Cl296 2.39", "Si4": "Si3 2.35, Si28 2.46, Si32 2.46", "Si295": "H298 1.47, H297 1.47, H299 1.49, Cl296 2.20", "Cl296": "Si295 2.20, Si3 2.39"}, "loewdin_charges_e": {"Si3": 0.26, "Si4": -0.19, "Si295": 0.69, "Cl296": -0.1, "mean of all atoms": 0.04}, "gap_eV": {"r²SCAN+rVV10": 1.02, "HSE06-D3(BJ)": 1.4}, "dipole_e_Å": 0.69}, {"state": "the path's end", "is": "a minimum", "energy_eV": -2.33, "lengths_Å": {"Si295–Si4": 2.34, "Cl296–Si3": 2.09, "Si295–Cl296": 3.81}, "stiff_vibrations_per_cm": [2200, 2212, 2220], "bonded_neighbours_Å": {"Si3": "Cl296 2.09, Si4 2.43, Si27 2.44, Si31 2.46", "Si4": "Si295 2.34, Si3 2.43, Si28 2.44, Si32 2.46", "Si295": "H297 1.48, H299 1.49, H298 1.49, Si4 2.34", "Cl296": "Si3 2.09"}, "loewdin_charges_e": {"Si3": 0.38, "Si4": 0.0, "Si295": 0.41, "Cl296": -0.25, "mean of all atoms": 0.04}, "gap_eV": {"r²SCAN+rVV10": 1.41, "HSE06-D3(BJ)": 1.85}, "dipole_e_Å": 0.31}]}, "structures": {"about": "Positions in Å of the reacting groups and the atoms that hold them, with the vacuum along +z. The slab is periodic in its plane, so two bonded atoms may be printed a cell apart. The minima and saddles are r²SCAN+rVV10's.", "the path's start": "Si3 8.64 15.07 14.49; Si4 10.88 15.07 15.01; Si27 7.73 13.06 13.57; Si28 11.47 13.15 13.59; Si31 7.80 17.24 13.78; Si32 11.41 17.15 13.83; Si295 8.85 16.14 18.23; Cl296 7.26 15.31 17.18; H297 9.79 15.06 18.57; H298 9.47 17.17 17.38; H299 8.26 16.73 19.45", "the saddle": "Si3 8.58 15.08 14.63; Si4 10.89 15.06 15.04; Si27 7.74 13.08 13.56; Si28 11.47 13.16 13.59; Si31 7.80 17.23 13.78; Si32 11.41 17.14 13.82; Si295 9.95 14.97 17.95; Cl296 8.00 15.14 16.94; H297 10.61 13.66 17.80; H298 10.75 16.21 17.96; H299 9.25 14.93 19.26", "the path's end": "Si3 8.41 15.07 14.87; Si4 10.83 15.07 14.90; Si27 7.74 13.12 13.56; Si28 11.47 13.13 13.57; Si31 7.80 17.19 13.79; Si32 11.41 17.18 13.80; Si295 11.50 15.16 17.14; Cl296 7.70 15.09 16.84; H297 11.04 13.96 17.89; H298 12.98 15.23 17.22; H299 10.93 16.38 17.77"}, "run_times": ["relaxations with the learned potential PET-MAD and D3(BJ) (294 atoms): 118 s on 8 vCPUs (AMD EPYC).", "search for the step's paths with the learned potential PET-MAD and D3(BJ) (299 atoms): 2,891 s on 16 vCPUs (Intel Xeon).", "r²SCAN+rVV10 relaxation in our DFT code, with the learned potential PET-MAD choosing the steps, 2 runs (294 atoms): 269 to 289 s each on 16 vCPUs (AMD EPYC).", "a run of our DFT code that needed more memory, 3 runs (294 to 299 atoms): 121 to 265 s each on 16 vCPUs (AMD EPYC).", "r²SCAN+rVV10 single point in our DFT code, with a search for lower electronic states, 7 runs (294 to 299 atoms): 503 to 1,136 s each on 32 vCPUs (AMD EPYC, AMD EPYC 9755, Intel Xeon).", "r²SCAN+rVV10 relaxation of a molecule in our DFT code, with the learned potential PET-MAD choosing the steps (5 atoms): 15 s on 8 vCPUs (AMD EPYC).", "r²SCAN+rVV10 single point of a molecule in our DFT code, with a search for lower electronic states (5 atoms): 17 s on 8 vCPUs (AMD EPYC).", "r²SCAN+rVV10 search for saddles and their ends in our DFT code, with the learned potential PET-MAD choosing the steps (299 atoms): 4,953 s on 32 vCPUs (Intel Xeon).", "r²SCAN+rVV10 relaxation in our DFT code, with the learned potential PET-MAD choosing the steps, 2 runs (299 atoms): 532 to 1,411 s each on 32 vCPUs (AMD EPYC).", "rev-vdW-DF2 single point of a molecule in our DFT code, with a search for lower electronic states (5 atoms): 19 s on 8 vCPUs (AMD EPYC).", "RPBE single point of a molecule in our DFT code, with a search for lower electronic states (5 atoms): 10 s on 8 vCPUs (AMD EPYC).", "HSE06-D3(BJ) single point of a molecule in our DFT code, with a search for lower electronic states (5 atoms): 18 s on 8 vCPUs (AMD EPYC).", "rev-vdW-DF2 single point in our DFT code, with a search for lower electronic states (294 atoms): 300 s on 32 vCPUs (AMD EPYC).", "RPBE single point in our DFT code, with a search for lower electronic states (294 atoms): 329 s on 32 vCPUs (AMD EPYC).", "HSE06-D3(BJ) single point in our DFT code, with a search for lower electronic states (294 atoms): 73 s on one H200.", "rev-vdW-DF2 single points on 3 structures in our DFT code, with a search for lower electronic states (299 atoms): 714 s on 32 vCPUs (Intel Xeon).", "RPBE single points on 3 structures in our DFT code, with a search for lower electronic states (299 atoms): 1,154 s on 16 vCPUs (AMD EPYC).", "HSE06-D3(BJ) single points on 3 structures in our DFT code, with a search for lower electronic states (299 atoms): 5,967 s on 32 vCPUs (Intel Xeon).", "r²SCAN+rVV10 force constants by finite differences in our DFT code, 4 runs (294 to 299 atoms): 1,697 to 6,195 s each on 16 vCPUs (AMD EPYC, AMD EPYC 9755, Intel Xeon).", "r²SCAN+rVV10 force constants by finite differences in our DFT code (5 atoms): 81 s on 8 vCPUs (AMD EPYC).", "single points of a molecule or a capped cluster in HSE06-D3(BJ), ωB97M-V, r²SCAN+rVV10, in a triple-zeta basis, in our DFT code, 5 runs (5 to 26 atoms): 8 to 98 s each on 8 vCPUs (AMD EPYC, Intel Xeon).", "CCSD(T) of a molecule or a capped cluster in a triple-zeta basis, with MP2 in a quadruple-zeta one, in our DFT code, 4 runs (21 to 26 atoms): 79 to 856 s each on 32 vCPUs (AMD EPYC, Intel Xeon).", "CCSD(T) of a molecule or a capped cluster in a triple-zeta basis, with MP2 in a quadruple-zeta one, in our DFT code (5 atoms): 10 s on 8 vCPUs (AMD EPYC)."]}